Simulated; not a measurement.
{"formula": "HfGeS", "space_group": "I4/mmm", "property": "relaxed structure and formation energy", "method": {"name": "r²SCAN", "program": "dft", "known_error": "On compounds other than oxides and halides in our tests, it missed measured formation enthalpies by 0.06 eV per atom and volumes by 1.6% on average. Its competing phases and elements may have used any of our builds. Put on one zero, their energies agreed within 0.13 meV per atom in nine of ten, but about one magnetic run in fifty ended in another state."}, "notes": ["A learned potential took the relaxation's first steps, and DFT finished it. No distortion of lower symmetry was looked for, except any that an order of spins or orbitals brings, so the crystal may be unstable against one.", "The values with spin–orbit coupling rest on a further run, with no atom moved. All the others leave it out.", "The hull is built from a list of measured and predicted phases of these elements, in the same method. Most of those were relaxed by a learned potential and then loosely by DFT, which in a few left the potential's cell as it was.", "In our tests the cohesive energies of 22 transition metals missed by 0.4 eV per atom on average, and a compound carries its elements' errors in proportion.", "The states at the Fermi level are averaged over about 0.1 eV.", "The formation energy is relative to hcp Hf, diamond Ge and orthorhombic S₈."], "structure": {"cell": {"a": 3.625, "c": 15.905}, "sites": [["Hf", "4e", 0, 0, 0.1383], ["Ge", "4c", 0, 0.5, 0], ["S", "4e", 0, 0, 0.309]], "relaxed_in": "r²SCAN", "before_relaxation": {"source": "a calculated one from the Alexandria database", "space_group": "I4/mmm", "cell": {"a": 3.636, "c": 15.986}, "sites": [["Hf", "4e", 0, 0, 0.1394], ["Ge", "4c", 0, 0.5, 0], ["S", "4e", 0, 0, 0.309]]}}, "values": {"formation_energy_eV_per_atom": -1.104, "energy_above_hull_meV_per_atom": 80, "cohesive_energy_eV_per_atom": 5.5, "band_gap_eV": 0.0, "states_at_fermi_level_per_eV_per_atom": 0.25, "unenhanced_sommerfeld_coefficient_mJ_per_K2_per_mol_of_atoms": 0.59, "density_g_per_cm3": 9.0, "volume_Å3_per_atom": 17.42, "magnetic_order": "none", "formation_energy_with_spin_orbit_eV_per_atom": -1.1, "band_gap_with_spin_orbit_eV": 0.0, "states_at_fermi_level_with_spin_orbit_per_eV_per_atom": 0.26, "dimensions_of_bonding": 3, "is_polar": false, "nearest_neighbours_Å": {"Ge–Ge": 2.56, "Hf–S": 2.7}, "neighbours": {"Hf": "5 S (4 at 2.70 and 1 at 2.71 Å), 4 Ge at 2.85 Å and 4 Hf at 3.63 Å", "Ge": "4 Ge at 2.56 Å and 4 Hf at 2.85 Å", "S": "5 Hf (4 at 2.70 and 1 at 2.71 Å) [SHf₅ square pyramid]"}, "lowest_mixture_of_other_formulas": [{"formula": "Hf5S8", "space_group": "R-3m", "share_of_atoms": 0.542, "formation_energy_eV_per_atom": -1.776, "structure_is_by_analogy": true}, {"formula": "HfGe2", "space_group": "Cmcm", "share_of_atoms": 0.375, "formation_energy_eV_per_atom": -0.479, "structure_is_from": "the Materials Project"}, {"formula": "Ge", "share_of_atoms": 0.083}], "energy_above_that_mixture_meV_per_atom": 38}, "measured": ["Measured on HfGeS (tetragonal, P4/nmm): density 9.09 g/cm³ (X-ray density).", "Measured on HfGeS (P4/nmm): volume 17.25 Å³/atom (diffraction)."], "notes_on_the_results": {"notes": ["Through its 5 S, Hf shares edges with 8 Hf, and corners with 4 Hf (Hf–S–Hf 144°). That count leaves out Ge.", "The crystal lies 80 meV per atom above another structure of this formula, a measured one (COD 1538439) in space group P4/nmm. That structure has a formation energy of −1.184 eV per atom and 17.4 Å³ per atom, and is listed with 6 atoms in its primitive cell. On its own mesh of k-points, that structure's gap is zero in r²SCAN.", "No lower state came from starting with parallel spins.", "Its electrons could fill whole bands, but these overlap the next by at least 0.71 eV."]}, "run_times": {"relaxation_and_ground_state": ["The learned potential PET-MAD, first guess at the structure, which DFT may not use (6 atoms): 11 s on 4 vCPUs (AMD EPYC).", "r²SCAN single point, 5 runs (6 atoms): from 9 s (100 k-points, spin-polarised) to 16 s (400 k-points, spin-polarised, light settings) on 4 vCPUs (Intel Xeon), summing to 55 s.", "r²SCAN relaxation (6 atoms, 400 k-points, 5 steps): 17 s on 4 vCPUs (Intel Xeon).", "r²SCAN single point with band energies (6 atoms, 512 k-points, bands at 184 k-points): 22 s on 4 vCPUs (Intel Xeon).", "r²SCAN single point with density of states (6 atoms, 243 k-points, 1,944-point k-mesh for the density of states): 19 s on 4 vCPUs (Intel Xeon).", "r²SCAN+SOC single point with density of states (6 atoms, 243 k-points, 1,944-point k-mesh for the density of states): 13 s on 16 vCPUs (Intel Xeon).", "Together these used 12 vCPU-minutes."]}}